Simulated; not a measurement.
{"material": "amorphous Sn₅₇Zn₂₅In₁₈ oxide", "family": "amorphous oxide semiconductors", "design": {"base": "Sn", "second": "In", "second_percent": 18, "third": "Zn", "third_percent": 25, "fourth": null, "fourth_percent": 0}, "nominal_atomic_percent": {"In": 6.77, "O": 62.41, "Sn": 21.43, "Zn": 9.4}, "method": "One cell of this glass, which learned potentials quenched from the melt and DFT then relaxed. One cell's values scatter about the glass's. Springs kept the hot anions from pairing. So fast a quench leaves more disorder than a real glass has, and the composition may really crystallise or unmix. VASP then calculated the cells in r²SCAN+rVV10 at one k-point, without spin. A cell counts as relaxed if no force is over 0.15 eV/Å. A learned potential proposes how the ions follow a strain or a field, and directions in which it slides are pinned. That can leave one cell's modulus a fifth too high. The moduli are Voigt's averages, an upper bound. Neighbours are counted within 1.32 times the cation's usual distance to its three nearest anions, and their means are over the cations. The mean bond length averages each kind of bond's median. The formation energy is from the elements' crystals and molecules, whose runs had their own cutoff and k-meshes, with no correction. The electrons' responses are plain r²SCAN's. ε∞ is from our DFT code, by perturbation theory on a 3×3×3 mesh, with the cells as VASP had relaxed them. The ions' part of κ is VASP's, with Born charges from a finite field at one k-point. The spectrum is VASP's, of independent electrons on a 3×3×3 mesh, with the empty bands raised by HSE06's shift. Tauc's line is fitted where α is 30,000 to 200,000 per cm, and no gap is given where it ends well below the cells' lowest transitions. The index is at 633 nm, from our DFT code's ε∞, with that spectrum's dispersion.", "check_against_measurements": {"summary": "Against measurements on dense films and bulk glasses of oxides and oxynitrides, this method's mean error, and its root-mean-square error in a change, were: density 1% low and 5% (45 cases); Young's modulus 18% low and 21% (29 cases); index 1% high and 3% (34 cases); dielectric constant κ 3% low and 37% (76 cases); Tauc gap 13% low and 23% (31 cases, and 1 with no value). Over amorphous materials of all sorts, they were 1% high and 2% for 50 bond lengths, and 1% high and 13% for 53 coordination numbers. No formation energy or thermal conductivity was compared. Those cases had ε∞ from VASP's finite field at one k-point, so the index and κ with our DFT code's ε∞ haven't been compared with measurements.", "properties": {"density": {"bar": "met", "least_change_taken_as_resolved": "12%"}, "Young's modulus": {"bar": "missed, with an error in a change of 21% (23% among films), against a bar of 11% and 64% for predicting no change", "least_change_taken_as_resolved": "26%"}, "refractive index": {"bar": "missed, with an error in a change of 4.1% among films, against a bar of 3.5% and 19% for predicting no change", "least_change_taken_as_resolved": "7%"}, "dielectric constant κ": {"bar": "missed, with an error in a change of 37% (45% among films), against a bar of 15% and 90% for predicting no change", "least_change_taken_as_resolved": "57%"}, "mean bond length": {"bar": "missed, with an error in a change of 2.7% among films, against a bar of 2% and 22% for predicting no change", "least_change_taken_as_resolved": "4%"}, "mean coordination number": {"bar": "missed, with an error in a change of 13% (15% among films), against a bar of 10% and 69% for predicting no change", "least_change_taken_as_resolved": "17%"}}}, "atoms_in_the_cell": {"In": 6, "O": 60, "Sn": 21, "Zn": 9}, "density_g_per_cm3": 6.433, "youngs_modulus_gpa": 115.859, "mean_coordination": 5.389, "mean_bond_length_angstrom": 2.07, "formation_energy_ev_per_atom": -1.732, "static_dielectric_constant": 14.467, "refractive_index": 2.148, "bulk_modulus_gpa": 112.927, "shear_modulus_gpa": 43.588, "electronic_dielectric_constant": 4.322, "hse06_gap_between_levels_at_gamma_ev": 2.084, "failures": [], "structure_from_the_learned_potential": {"cubic_cell_side_angstrom": 10.702, "positions_angstrom": {"In": [[5.69, 1.088, 6.669], [1.669, 8.071, 8.194], [9.713, 6.463, 2.377], [0.852, 4.237, 7.966], [1.418, 8.713, 3.483], [2.34, 4.329, 2.878]], "O": [[7.65, 7.588, 8.458], [9.207, 4.539, 1.34], [3.336, 9.326, 4.072], [7.374, 4.181, 9.201], [6.323, 0.636, 0.058], [2.976, 7.057, 9.406], [0.682, 10.266, 4.845], [2.241, 3.011, 1.155], [3.455, 5.647, 1.461], [2.687, 9.768, 9.125], [5.158, 5.53, 9.552], [5.241, 3.03, 0.245], [6.034, 9.929, 7.67], [0.622, 8.046, 10.272], [1.849, 2.416, 7.362], [3.007, 7.868, 6.574], [8.762, 7.607, 0.84], [7.611, 7.301, 3.45], [9.159, 0.122, 2.885], [6.917, 9.714, 2.3], [4.664, 2.658, 5.54], [3.466, 0.394, 6.621], [5.793, 7.828, 5.901], [0.83, 0.56, 10.029], [0.844, 5.46, 1.701], [5.571, 10.361, 4.924], [9.411, 5.962, 9.313], [0.935, 10.259, 2.071], [0.94, 6.059, 6.749], [10.402, 8.541, 7.75], [4.592, 5.835, 4.593], [10.556, 2.585, 2.221], [5.977, 8.433, 10.558], [7.195, 4.44, 4.117], [6.438, 5.115, 6.782], [10.246, 0.901, 7.36], [5.065, 8.064, 2.491], [2.171, 1.693, 3.757], [9.935, 5.144, 3.988], [10.228, 7.879, 3.854], [2.35, 8.155, 1.475], [7.176, 2.038, 5.539], [3.599, 0.05, 1.262], [5.382, 1.209, 2.742], [9.872, 2.271, 4.691], [9.477, 4.058, 7.006], [6.643, 5.787, 1.249], [5.296, 2.438, 8.288], [1.32, 4.916, 9.906], [8.485, 9.755, 5.685], [3.258, 4.809, 7.315], [8.344, 6.708, 6.066], [2.103, 6.685, 3.981], [8.571, 1.86, 0.179], [2.157, 4.116, 4.922], [7.497, 2.465, 2.64], [8.721, 9.923, 9.737], [10.455, 2.949, 9.431], [4.393, 3.534, 2.803], [7.934, 1.554, 8.235]], "Sn": [[8.197, 5.478, 7.775], [1.975, 6.497, 0.325], [9.049, 3.567, 3.259], [2.787, 5.925, 5.723], [5.024, 4.396, 8.004], [6.768, 2.339, 9.757], [6.81, 7.741, 1.554], [3.978, 2.026, 1.443], [4.194, 9.29, 5.9], [9.414, 8.018, 9.57], [4.877, 9.99, 2.932], [0.288, 0.942, 3.398], [8.93, 2.175, 6.476], [2.704, 2.226, 5.573], [7.711, 0.728, 1.636], [0.312, 3.676, 0.518], [7.375, 8.622, 6.79], [5.933, 2.853, 3.965], [1.888, 9.828, 0.35], [9.701, 1.014, 9.357], [6.572, 6.193, 4.881]], "Zn": [[8.006, 5.231, 0.019], [2.108, 0.725, 8.307], [8.637, 9.151, 3.805], [3.794, 6.831, 2.997], [10.333, 9.898, 6.364], [5.052, 4.886, 0.731], [6.669, 9.877, 9.55], [4.771, 7.383, 9.692], [10.254, 6.446, 5.389]]}}, "structure_relaxed_by_dft": {"cubic_cell_side_angstrom": 10.688, "positions_angstrom": {"In": [[5.689, 1.083, 6.662], [1.658, 8.037, 8.173], [9.705, 6.462, 2.38], [0.851, 4.238, 7.956], [1.424, 8.701, 3.473], [2.321, 4.326, 2.878]], "O": [[7.626, 7.581, 8.47], [9.19, 4.534, 1.339], [3.329, 9.337, 4.074], [7.398, 4.161, 9.195], [6.325, 0.638, 0.074], [2.976, 7.042, 9.384], [0.696, 10.262, 4.837], [2.228, 3.006, 1.142], [3.444, 5.634, 1.444], [2.669, 9.749, 9.096], [5.174, 5.505, 9.501], [5.218, 3.014, 0.24], [6.023, 9.913, 7.672], [0.619, 8.037, 10.275], [1.851, 2.422, 7.358], [2.996, 7.856, 6.554], [8.747, 7.604, 0.845], [7.615, 7.289, 3.451], [9.168, 0.107, 2.877], [6.904, 9.717, 2.293], [4.655, 2.681, 5.553], [3.46, 0.395, 6.603], [5.784, 7.806, 5.921], [0.832, 0.572, 10.034], [0.834, 5.465, 1.696], [5.59, 10.331, 4.93], [9.413, 5.959, 9.292], [0.949, 10.251, 2.062], [0.934, 6.071, 6.75], [10.375, 8.534, 7.75], [4.582, 5.818, 4.595], [10.539, 2.581, 2.212], [5.947, 8.422, 10.566], [7.182, 4.442, 4.093], [6.439, 5.079, 6.76], [10.245, 0.903, 7.347], [5.077, 8.048, 2.543], [2.185, 1.704, 3.732], [9.923, 5.132, 3.985], [10.222, 7.875, 3.857], [2.373, 8.146, 1.471], [7.163, 2.043, 5.526], [3.606, 0.048, 1.241], [5.312, 1.221, 2.793], [9.855, 2.258, 4.675], [9.466, 4.053, 6.984], [6.622, 5.789, 1.235], [5.287, 2.422, 8.278], [1.319, 4.914, 9.891], [8.474, 9.758, 5.688], [3.231, 4.813, 7.313], [8.333, 6.705, 6.071], [2.094, 6.67, 3.967], [8.579, 1.867, 0.174], [2.143, 4.106, 4.923], [7.474, 2.441, 2.63], [8.717, 9.919, 9.749], [10.445, 2.948, 9.408], [4.383, 3.557, 2.797], [7.916, 1.543, 8.214]], "Sn": [[8.188, 5.459, 7.767], [1.972, 6.495, 0.319], [9.025, 3.562, 3.245], [2.777, 5.918, 5.709], [5.002, 4.37, 7.955], [6.759, 2.334, 9.747], [6.799, 7.737, 1.564], [3.959, 2.028, 1.456], [4.194, 9.275, 5.899], [9.4, 8.012, 9.568], [4.877, 9.98, 2.94], [0.299, 0.946, 3.387], [8.922, 2.168, 6.46], [2.701, 2.213, 5.567], [7.741, 0.718, 1.62], [0.305, 3.672, 0.511], [7.374, 8.612, 6.793], [5.915, 2.862, 3.964], [1.902, 9.816, 0.342], [9.696, 1.013, 9.339], [6.561, 6.187, 4.879]], "Zn": [[7.995, 5.233, 0.019], [2.092, 0.736, 8.306], [8.624, 9.14, 3.816], [3.788, 6.81, 2.975], [10.333, 9.88, 6.352], [5.038, 4.877, 0.71], [6.65, 9.855, 9.55], [4.784, 7.357, 9.647], [10.24, 6.442, 5.38]]}}, "run_times": ["r²SCAN response to a field in our DFT code, 4 runs (96 to 101 atoms): 30 to 41 s each on one H100."]}